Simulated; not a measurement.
{"material": "amorphous Si₇₂Y₂₈ oxynitride with 54% N", "family": "silicate glasses and oxynitrides", "design": {"base": "Si", "second": "Y", "second_percent": 28, "third": null, "third_percent": 0, "fourth": null, "fourth_percent": 0, "nitrogen": 54}, "nominal_atomic_percent": {"N": 32.09, "O": 27.34, "Si": 29.21, "Y": 11.36}, "method": "One cell of this glass, which learned potentials quenched from the melt and DFT then relaxed. One cell's values scatter about the glass's. Springs kept the hot anions from pairing. So fast a quench leaves more disorder than a real glass has, and the composition may really crystallise or unmix. VASP then calculated the cells in r²SCAN+rVV10 at one k-point, without spin. A cell counts as relaxed if no force is over 0.15 eV/Å. A learned potential proposes how the ions follow a strain or a field, and directions in which it slides are pinned. That can leave one cell's modulus a fifth too high. The moduli are Voigt's averages, an upper bound. Neighbours are counted within 1.32 times the cation's usual distance to its three nearest anions, and their means are over the cations. The mean bond length averages each kind of bond's median. The formation energy is from the elements' crystals and molecules, whose runs had their own cutoff and k-meshes, with no correction. The electrons' responses are plain r²SCAN's. The spectrum is of independent electrons on a finer mesh, with the empty bands raised by HSE06's shift. Tauc's line is fitted where α is 30,000 to 200,000 per cm, and no gap is given where it ends well below the cells' lowest transitions. The index is at 633 nm, from ε∞ in a finite field, with that spectrum's dispersion.", "check_against_measurements": {"summary": "Against measurements on dense films and bulk glasses of oxides and oxynitrides, this method's mean error, and its root-mean-square error in a change, were: density 1% low and 5% (45 cases); Young's modulus 18% low and 21% (29 cases); index 1% high and 3% (34 cases); dielectric constant κ 3% low and 37% (76 cases); Tauc gap 13% low and 23% (31 cases, and 1 with no value). Over amorphous materials of all sorts, they were 1% high and 2% for 50 bond lengths, and 1% high and 13% for 53 coordination numbers. No formation energy or thermal conductivity was compared.", "properties": {"density": {"bar": "met", "least_change_taken_as_resolved": "12%"}, "Young's modulus": {"bar": "missed, with an error in a change of 21% (23% among films), against a bar of 11% and 64% for predicting no change", "least_change_taken_as_resolved": "26%"}, "refractive index": {"bar": "missed, with an error in a change of 4.1% among films, against a bar of 3.5% and 19% for predicting no change", "least_change_taken_as_resolved": "7%"}, "dielectric constant κ": {"bar": "missed, with an error in a change of 37% (45% among films), against a bar of 15% and 90% for predicting no change", "least_change_taken_as_resolved": "45%"}, "Tauc gap": {"bar": "missed, with an error in a change of 23%, against a bar of 9% and 39% for predicting no change", "least_change_taken_as_resolved": "26%"}, "mean bond length": {"bar": "missed, with an error in a change of 2.7% among films, against a bar of 2% and 22% for predicting no change", "least_change_taken_as_resolved": "4%"}, "mean coordination number": {"bar": "missed, with an error in a change of 13% (15% among films), against a bar of 10% and 69% for predicting no change", "least_change_taken_as_resolved": "17%"}}}, "atoms_in_the_cell": {"N": 31, "O": 26, "Si": 28, "Y": 11}, "density_g_per_cm3": 3.675, "youngs_modulus_gpa": 153.649, "mean_coordination": 4.641, "mean_bond_length_angstrom": 1.953, "formation_energy_ev_per_atom": -2.177, "bulk_modulus_gpa": 112.19, "shear_modulus_gpa": 60.409, "failures": [], "structure_from_the_learned_potential": {"cubic_cell_side_angstrom": 10.563, "positions_angstrom": {"N": [[2.754, 1.357, 5.138], [8.054, 3.694, 8.781], [5.04, 7.619, 4.678], [0.166, 3.032, 8.894], [5.512, 3.175, 8.564], [1.957, 7.243, 9.691], [7.249, 8.662, 4.027], [9.846, 2.254, 6.531], [1.706, 5.913, 7.46], [10.248, 0.118, 7.371], [4.468, 9.906, 1.183], [7.357, 1.207, 7.188], [2.023, 1.644, 7.75], [2.538, 10.311, 3.233], [6.514, 3.9, 6.394], [10.381, 8.553, 4.482], [6.98, 8.609, 0.6], [3.842, 2.112, 2.808], [2.982, 7.615, 2.675], [5.728, 3.026, 0.878], [8.227, 1.659, 2.218], [8.295, 9.065, 8.604], [9.142, 0.637, 4.593], [5.222, 10.524, 4.16], [6.021, 9.272, 6.715], [10.031, 5.68, 9.278], [8.603, 3.488, 4.567], [1.821, 9.42, 1.017], [7.633, 5.804, 0.196], [3.587, 3.467, 6.477], [5.905, 10.358, 9.246]], "O": [[9.182, 9.717, 2.388], [3.248, 9.492, 9.249], [10.512, 2.884, 3.056], [4.28, 4.671, 2.638], [8.197, 0.302, 0.095], [2.608, 8.275, 5.583], [9.685, 4.586, 1.201], [7.51, 6.987, 7.073], [6.073, 6.781, 2.276], [8.502, 9.466, 6.074], [7.095, 5.734, 4.424], [4.567, 0.914, 7.147], [0.016, 7.881, 7.663], [0.428, 9.543, 9.529], [9.891, 7.317, 0.79], [1.735, 4.373, 1.988], [2.749, 5.933, 4.741], [6.177, 3.316, 3.645], [0.042, 1.085, 0.958], [0.758, 4.162, 5.213], [3.483, 3.989, 10.16], [3.876, 1.413, 10.151], [4.757, 5.641, 7.619], [5.199, 6.586, 10.353], [9.56, 4.861, 6.839], [0.023, 5.854, 3.301]], "Si": [[7.048, 2.833, 7.713], [9.213, 0.5, 1.407], [7.043, 4.135, 4.752], [6.444, 7.081, 3.816], [9.87, 3.687, 5.715], [9.309, 5.967, 0.259], [0.361, 1.721, 7.785], [8.929, 9.422, 4.262], [8.928, 0.756, 6.355], [6.511, 7.013, 0.718], [9.986, 9.295, 8.307], [5.947, 0.217, 7.552], [3.374, 7.364, 4.335], [7.571, 8.559, 7.107], [4.958, 4.087, 7.126], [5.048, 3.248, 2.436], [1.841, 8.897, 10.027], [9.075, 2.121, 3.605], [3.144, 9.217, 2.055], [5.769, 9.184, 4.983], [0.742, 6.649, 8.622], [9.635, 4.219, 8.428], [3.262, 1.777, 6.657], [4.708, 2.894, 10.094], [7.362, 9.625, 9.923], [4.411, 10.367, 10.114], [3.746, 0.779, 3.889], [0.201, 4.459, 2.472]], "Y": [[0.424, 8.059, 2.381], [3.408, 7.341, 7.664], [7.901, 3.262, 0.544], [6.782, 5.714, 8.631], [2.108, 1.214, 1.369], [1.304, 10.114, 5.269], [2.18, 3.889, 8.37], [3.396, 5.819, 1.057], [6.505, 10.238, 2.24], [0.604, 6.458, 5.499], [2.716, 3.757, 4.233]]}}, "structure_relaxed_by_dft": {"cubic_cell_side_angstrom": 10.571, "positions_angstrom": {"N": [[2.766, 1.357, 5.144], [8.075, 3.685, 8.785], [5.044, 7.627, 4.679], [0.181, 3.038, 8.879], [5.525, 3.187, 8.583], [1.952, 7.263, 9.675], [7.253, 8.664, 4.037], [9.877, 2.245, 6.514], [1.693, 5.916, 7.461], [10.234, 0.123, 7.384], [4.482, 9.916, 1.19], [7.367, 1.209, 7.193], [2.033, 1.61, 7.765], [2.543, 10.321, 3.233], [6.513, 3.903, 6.402], [10.383, 8.555, 4.48], [7.006, 8.613, 0.606], [3.856, 2.113, 2.808], [2.979, 7.628, 2.685], [5.736, 3.043, 0.882], [8.224, 1.666, 2.219], [8.295, 9.081, 8.607], [9.113, 0.632, 4.598], [5.226, 10.531, 4.163], [6.026, 9.283, 6.723], [10.03, 5.683, 9.284], [8.607, 3.488, 4.572], [1.824, 9.439, 1.014], [7.64, 5.805, 0.209], [3.586, 3.464, 6.496], [5.912, 10.372, 9.256]], "O": [[9.175, 9.737, 2.387], [3.253, 9.507, 9.257], [10.518, 2.877, 3.064], [4.288, 4.681, 2.652], [8.196, 0.313, 0.093], [2.61, 8.29, 5.587], [9.694, 4.584, 1.198], [7.492, 6.988, 7.082], [6.068, 6.788, 2.278], [8.513, 9.46, 6.08], [7.096, 5.735, 4.425], [4.585, 0.931, 7.15], [0.003, 7.886, 7.664], [0.425, 9.555, 9.528], [9.922, 7.32, 0.784], [1.744, 4.345, 1.978], [2.759, 5.934, 4.758], [6.182, 3.319, 3.654], [0.037, 1.097, 0.952], [0.765, 4.162, 5.214], [3.482, 3.99, 10.175], [3.891, 1.418, 10.165], [4.742, 5.643, 7.637], [5.205, 6.593, 10.357], [9.563, 4.864, 6.838], [0.038, 5.847, 3.293]], "Si": [[7.058, 2.835, 7.721], [9.216, 0.509, 1.402], [7.052, 4.136, 4.763], [6.444, 7.086, 3.819], [9.882, 3.687, 5.714], [9.32, 5.974, 0.258], [0.372, 1.715, 7.786], [8.928, 9.423, 4.284], [8.926, 0.765, 6.363], [6.518, 7.022, 0.719], [9.985, 9.303, 8.312], [5.957, 0.219, 7.558], [3.379, 7.369, 4.34], [7.57, 8.563, 7.114], [4.957, 4.089, 7.141], [5.053, 3.254, 2.444], [1.839, 8.914, 10.034], [9.073, 2.119, 3.61], [3.147, 9.23, 2.05], [5.769, 9.192, 4.992], [0.729, 6.66, 8.625], [9.648, 4.223, 8.427], [3.264, 1.769, 6.667], [4.716, 2.901, 10.107], [7.365, 9.633, 9.93], [4.419, 10.373, 10.128], [3.75, 0.783, 3.89], [0.208, 4.448, 2.465]], "Y": [[0.424, 8.065, 2.381], [3.404, 7.348, 7.67], [7.902, 3.27, 0.532], [6.782, 5.711, 8.645], [2.105, 1.248, 1.37], [1.31, 10.128, 5.263], [2.19, 3.907, 8.373], [3.411, 5.822, 1.071], [6.526, 10.25, 2.247], [0.606, 6.461, 5.496], [2.73, 3.762, 4.255]]}}, "run_times": ["melt and quench on the learned potential PET-MAD-S 1.6 (with VASP's single points, to correct its pressure), 6 runs (96 to 99 atoms): 6,123 to 7,367 s each on 4 vCPUs (AMD EPYC).", "r²SCAN+rVV10 relaxation in VASP, 6 runs (96 to 99 atoms): 255 to 548 s each on 16 vCPUs (AMD EPYC).", "r²SCAN response to a field in VASP, 4 runs (96 to 99 atoms): 688 to 2,614 s each on 16 vCPUs (AMD EPYC, Intel Xeon).", "r²SCAN+rVV10 force constants in VASP, 4 runs (96 to 99 atoms): 418 to 736 s each on 16 vCPUs (AMD EPYC).", "r²SCAN+rVV10 elastic constants in VASP, 6 runs (96 to 99 atoms): 535 to 1,932 s each on 16 vCPUs (AMD EPYC, Intel Xeon).", "HSE06 levels in VASP, 4 runs (96 to 99 atoms): 118 to 226 s each on 16 vCPUs (AMD EPYC, Intel Xeon).", "r²SCAN optical spectrum in VASP, 4 runs (96 to 99 atoms): 369 to 1,067 s each on 16 vCPUs (AMD EPYC, Intel Xeon)."]}